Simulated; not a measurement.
{"formula": "YMg9Cu2", "space_group": "I4_1/amd", "property": "optical response and colour of a metal", "method": {"name": "r²SCAN", "program": "dft", "known_error": "In our tests on 21 metals, its reflectance near 633 nm missed the measured one by 4 percentage points in the median, but by 19 to 28 in copper, TiN and AuAl₂, and in an earlier test by 38 in VN."}, "notes": ["The spectrum is that of independent particles, without local fields or spin–orbit coupling. The free electrons' damping isn't calculated, but taken as 0.1 eV. The transitions between bands are smeared by 0.1 eV, and their lifetimes, which would smooth peaks and dips, are left out.", "A reflectance is a flat surface's at normal incidence, and the colour is that of its mirror reflection in daylight. They and ε are means over polarisations. The film is free-standing and has that mean ε, and the sunlight is AM1.5G. The sphere is far smaller than the wavelength, and a value for a range is a mean over photon energy. The dip is the lowest clear local minimum from 390 to 750 nm, and its place is only rough.", "The lowest plasmon is taken as the first energy at which ε₁ rises through zero with an ε₂ under 2, or under 5 if that zero is sharp. The strongest peak of energy loss can lie far higher. Over 8 eV ε₁ often grazes zero, so the plasmon can be many eV wide, and another zero could have counted. Its energy hasn't been tested against measurement."], "structure": {"origin_choice": 2, "cell": {"a": 11.672, "c": 7.393}, "sites": [["Y", "4a", 0, 0.75, 0.125], ["Mg", "4b", 0, 0.25, 0.375], ["Mg", "32i", 0.1218, 0.0535, 0.1859], ["Cu", "8d", 0, 0, 0.5]], "relaxed_in": "r²SCAN", "starting_structure": "a guess, made by putting other elements into a known structure and scaling its cell"}, "values": {"unscreened_plasma_energy_of_free_electrons_eV": 3.71, "least_unscreened_plasma_energy_over_polarisations_eV": 3.04, "polarisation_of_plasmon_and_onset": "across c", "lowest_plasmon_eV": 11.16, "interband_onset_eV": null, "reflectance_percent": {"450 nm": 72, "550 nm": 69, "633 nm": 72, "650 nm": 73}, "permittivity_at_633_nm": {"ε1": -15, "ε2": 18}, "dip_in_reflectance": {"wavelength_nm": 520, "reflectance_percent": 68}, "interband_ε2": {"0.5 eV": 133, "0.75 eV": 75, "1 eV": 61, "1.25 eV": 47, "1.5 eV": 29, "2 eV": 17, "3 eV": 8.4, "5 eV": 2.0}, "plasmonic_quality_−ε1/ε2_at_633_nm": 0.87, "colour_CIELAB": {"L*": 87, "a*": 3, "b*": -2, "C*": 4}, "sunlight_absorbed_by_an_opaque_piece_percent": 25, "daylight_through_a_10_nm_film_percent": 23, "width_of_hyperbolic_range_eV": 0.0, "absorption_of_a_small_sphere_in_water_um2_per_um3": {"400 to 700 nm": 13, "700 to 1350 nm": 2.8}, "mean_interband_ε2_from_800_to_2500_nm": 63}, "ground_state": {"method": "r²SCAN", "program": "dft", "energy_above_hull_meV_per_atom": 54, "magnetic_order": "none"}, "notes_on_the_results": {"notes": ["The free electrons' plasma energy is 3.71 eV (4.0 across c and 3.0 along c). The plasmon is given for light polarised across c, where the crystal conducts best. With the transitions between bands, the lowest plasmon lies at 11.16 eV, where that polarisation's ε₁ rises through zero and ε₂, with the free electrons' part, is 0.26.", "For light polarised across c, the ε₂ of the transitions between bands is already over 1 at 0.3 eV, the lowest energy that is looked at, so no onset is given. A clear window, in which it stays under 1 just above the plasmon, is looked for only where the plasmon lies under 5 eV.", "At 633 nm, depending on the polarisation, it reflects 73% across c and 70% along c, a contrast of 2 points by the unrounded values.", "The absorption of a small sphere of it in water has no strong, clear peak between 0.5 and 5 eV, but rises to 216 μm² per μm³ by 5 eV. The sphere's plasmon needs ε₁ near −3.5 and a small ε₂.", "From 0.3 eV, the lowest energy that is looked at, to 0.40 eV, ε₁ is negative for one polarisation and positive for another. But to count as hyperbolic it has to be larger in size than ε₂ in both, and no such range is 0.05 eV wide. Within that stretch it comes nearest at 0.31 eV, where ε is −125 + 235i across c and 18 + 207i along c."]}, "run_times": {"this_property": ["r²SCAN single point with independent-particle optics (24 atoms, 160 k-points, 80-point k-mesh for the optics, 295 bands, k·p interpolation between the k-points): 1.8 min on 16 vCPUs (Intel Xeon)."]}}